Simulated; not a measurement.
{"property": "cleavage", "host": "MoSi2", "host_structure": "C11b", "plane": "(1 1 2)", "series": ["The cleavage of C11b MoSi2", "The cleavage of C11b crystals on (1 1 2)"], "definition": "The work of separation is the energy to part the crystal at a cut, per unit area, and so is the sum of the two new faces' energies. The rigid one moves the two sides apart with no atom relaxed, and the traction is its slope with the opening. The cut is the one with the lowest relaxed work that was found in the plane's own cell, and the lowest work also counts any wider cell that was searched. Griffith's toughness is the stress intensity at which a sharp mode-I crack on this plane releases the lowest work, by anisotropic elasticity in plane strain. It is given as a range over the directions of the crack's front. It leaves out lattice trapping and plastic flow, so a ductile metal's real toughness is far higher. The z axis is the plane's normal, so a slab's upper face is (1 1 2).", "method": "r²SCAN in VASP 6.6.1 (a patched build), on 24 atoms that are 15.7 Å thick, in a cell of 4.52 × 4.53 Å, with about 12.5 Å of vacuum once they're apart. The learned potential PET-MAD ranked 4 cuts of the plane's own cell, and searched the lowest for other forms, in 126 relaxations from shakes and bursts of heat. It searched 3 doubled cells likewise, for reconstructions and stepped cuts, in 902 more. r²SCAN then relaxed the starts that are listed, and every value and structure here is DFT's. No atom was added or removed, and a reconstruction of a longer period would be missed. Proposed forms in which a layer peels off were left out, since in a metastable crystal they begin another phase. So were clean faces on which the search's heat or hard shakes had put an atom on another element's site, or sunk one metal below another, which takes diffusion. The slab's middle, with 6 of its atoms, was held as in the crystal. The rest was relaxed on 48 k-points, and the energy is on 108 k-points, with Methfessel–Paxton smearing of 0.2 eV and, where its faces differ, a dipole correction. A relaxation had that only if the slab has a gap and its two vacuum levels differ by over 1 eV. The closed cell has the same points in the plane, and its cut was opened by lengthening its third vector, with fewer points along that as it opens, which can move the curve's tail by up to 3% of the work. All values are from plane waves to 600 eV and the PAW datasets Mo_sv_GW and Si. Stresses were corrected for the basis's Pulay stress. Moments, parallel on each face, were tried on any d elements among the atoms that lose bonds. A magnetic state is given if it's over 4 meV lower, so where moments are just setting in, a traction can be too high by a few per cent of the peak. PBEsol, RPBE and r²SCAN+rVV10 repeated the key energies, and the traction at r²SCAN's peak, as single points on its structures, strained to their own lattices, but for r²SCAN+rVV10, which is on r²SCAN's. The other functionals had the starting moments of r²SCAN's magnetic states, and tried no others. Bader's charges are from critic2. Neighbours are listed out to 3.14 Å, or to 1.22 times the nearest one's distance if that is more, and gaps are those on the k-mesh. There is no spin–orbit coupling, zero-point motion or temperature.", "known_errors": "The main method missed its check against published measurements, most of them taken from abstracts or at second hand: Griffith's toughness was off by 64% (1.3 MPa√m) at the median of 12 measured planes of metallic crystals, and too low in 9, as plastic flow adds to the real one, and the order was right in 60% of the pairs whose measurements differ by over 30%. The plane of lowest toughness was one that is seen to cleave most readily in 36 of 47 crystals. In a sample of planes, a finer k-mesh or a thicker slab moved the work by under 1%, but by 3% where a face reconstructs deeply. Single points in a second code, our DFT code, on the same structures gave most works within 2%, and all within about 4%. With dispersion a slab still attracts its images: twice the vacuum raised such functionals' works by up to 0.013 J/m², which is 3% of a layered crystal's. A harder search of the wider cells was then added wherever a wider form competes, except in metallic elements, but such a plane may have a still lower one. The traction is that of the cut of the lowest rigid work, and on the learned potential another cut's peak is over 10% lower in 4% of planes.", "rigid_work_of_separation_J_per_m2": {"r2SCAN": 5.64, "PBEsol": 6.02, "RPBE": 4.96, "r2SCAN+rVV10": 6.22}, "relaxed_work_of_separation_J_per_m2": {"r2SCAN": 5.08, "PBEsol": 5.55, "RPBE": 4.47, "r2SCAN+rVV10": 5.66}, "agreement_on_the_lowest_work": "The methods span 1.19 J/m², or 23% of their mean size.", "peak_traction_GPa": {"r2SCAN": 42.6, "PBEsol": 44.1, "RPBE": 39.0, "r2SCAN+rVV10": 43.7}, "agreement_on_the_traction": "The methods span 5.1 GPa, or 12% of their mean size.", "opening_at_the_peak_r2SCAN_ang": 0.67, "Griffith_toughness_r2SCAN_MPa_sqrt_m": [1.51, 1.57], "stiffness_along_the_normal_r2SCAN_GPa": 493, "cut": {"bonds_broken_in_the_cell": "4 Mo–Si of 2.60 Å, 2 Mo–Si of 2.62 Å, 4 Si–Si of 2.63 Å", "outermost_atoms": "1 Si on both faces", "gap_between_its_atomic_planes_ang": 0.67, "bonds_broken_per_nm2": 48.9, "rigid_work_per_broken_bond_r2SCAN_eV": 0.72}, "perfect_crystal_r2SCAN": {"space_group": "I4/mmm (139)", "conventional_cell_to_which_the_indices_refer": {"a_ang": 3.202, "c_ang": 7.817}, "atoms": [{"element": "Si", "neighbours_ang": "1 Si at 2.575, 4 Mo at 2.605, 1 Mo at 2.621, 4 Si at 2.628", "bader_charge_e": -0.06}, {"element": "Mo", "neighbours_ang": "8 Si at 2.605, 2 Si at 2.621", "bader_charge_e": 0.12}]}, "rigid_opening_r2SCAN": {"columns": ["opening_ang", "energy_J_per_m2", "traction_GPa"], "rows": ["0 | 0.0 | -0.03", "0.15 | 0.17 | 20.9", "0.3 | 0.585 | 33.3", "0.45 | 1.139 | 39.8", "0.6 | 1.759 | 42.4", "0.67 | 2.056 | 42.6", "0.8 | 2.604 | 41.7", "1.05 | 3.57 | 34.1", "1.4 | 4.502 | 19.5", "1.9 | 5.123 | 7.33", "2.6 | 5.434 | 2.52", "3.6 | 5.578 | 0.76", "apart | 5.639 | –"]}, "starts_on_the_coarser_mesh_r2SCAN": [{"start": "the rigid cut", "work_J_per_m2": 5.08, "ended": "as the one given"}, {"start": "the rigid cut", "cut": {"bonds_broken_in_the_cell": "1 Si–Si of 2.58 Å, 6 Mo–Si of 2.60 Å, 1 Mo–Si of 2.62 Å, 2 Si–Si of 2.63 Å", "outermost_atoms": "1 Mo on the upper face and 1 Si on the lower", "gap_between_its_atomic_planes_ang": 0.65}, "work_J_per_m2": 5.38}, {"start": "the potential's lowest", "cut": {"bonds_broken_in_the_cell": "1 Si–Si of 2.58 Å, 6 Mo–Si of 2.60 Å, 1 Mo–Si of 2.62 Å, 2 Si–Si of 2.63 Å", "outermost_atoms": "1 Mo on the upper face and 1 Si on the lower", "gap_between_its_atomic_planes_ang": 0.65}, "work_J_per_m2": 5.33}, {"start": "a shake of the best", "work_J_per_m2": 5.08}], "relaxed_slab_r2SCAN": {"work_function_eV": 4.79, "outermost_atoms_of_either_face": [{"element": "Si", "depth_ang": 0.0, "moved_outwards_ang": 0.05, "moved_sideways_ang": 0.37, "neighbours_ang": "1 Si at 2.347, 2 Mo at 2.490, 1 Mo at 2.712, 1 Si at 3.022", "bader_charge_e": -0.14}, {"element": "Mo", "depth_ang": 0.78, "moved_outwards_ang": -0.08, "moved_sideways_ang": 0.07, "neighbours_ang": "3 Si at 2.488, 1 Si at 2.517, 1 Si at 2.569, 2 Si at 2.635", "bader_charge_e": 0.22}, {"element": "Si", "depth_ang": 1.43, "moved_outwards_ang": -0.09, "moved_sideways_ang": 0.0, "neighbours_ang": "1 Si at 2.347, 1 Si at 2.538, 2 Si at 2.574, 2 Mo at 2.580, 2 Mo at 2.635, 1 Si at 3.022", "bader_charge_e": -0.24}, {"element": "Si", "depth_ang": 1.91, "moved_outwards_ang": 0.1, "moved_sideways_ang": 0.03, "neighbours_ang": "1 Mo at 2.484, 1 Mo at 2.569, 2 Si at 2.574, 1 Si at 2.641, 2 Mo at 2.647, 1 Si at 2.658, 1 Mo at 2.706", "bader_charge_e": 0.02}], "structure": {"cell_ang": [[4.517, 0.0, 0.0], [0.0, 4.528, 0.0], [0.0, 0.0, 27.5]], "atoms_ang": ["Si 2.637 0.000 6.195", "Mo -1.202 2.264 6.977", "Si 4.495 0.000 7.630", "Si 1.104 2.264 8.110", "Mo -2.279 4.528 8.878", "Si 3.353 2.264 9.494", "Si -0.022 4.528 10.168", "Mo -3.409 6.793 10.816", "Si 2.226 4.528 11.457", "Si -1.137 6.793 12.128", "Mo -4.540 9.057 12.773", "Si 1.092 6.793 13.418", "Si -2.271 9.057 14.087", "Mo -5.675 11.321 14.732", "Si -0.043 9.057 15.378", "Si -3.406 11.321 16.049", "Mo -6.805 13.585 16.689", "Si -1.158 11.321 17.337", "Si -4.532 13.585 18.011", "Mo -7.936 15.849 18.627", "Si -2.284 13.585 19.395", "Si -5.675 15.849 19.875", "Mo -9.012 18.113 20.528", "Si -3.817 15.849 21.310"]}}, "run_times": ["r²SCAN relaxation of the crystal, in VASP (3 atoms): 440 s on 16 vCPUs (AMD EPYC).", "a search of cuts and their faces on the learned potential PET-MAD (24 atoms): 315 s on 16 vCPUs (AMD EPYC).", "r²SCAN relaxation of a slab, in VASP, 3 runs (24 atoms): 1,257 to 2,186 s each on 32 vCPUs (AMD EPYC).", "r²SCAN trial of moments, in VASP (24 atoms): 2,136 s on 32 vCPUs (AMD EPYC).", "r²SCAN relaxation of a slab, from a shake, in VASP (24 atoms): 1,022 s on 32 vCPUs (AMD EPYC).", "r²SCAN single point of a slab, in VASP, 4 runs (24 atoms): 354 to 2,326 s each on 32 vCPUs (AMD EPYC).", "r²SCAN single point of the closed cell, in VASP (24 atoms): 633 s on 32 vCPUs (AMD EPYC).", "r²SCAN single point of a partly opened cut, in VASP, 11 runs (24 atoms): 426 to 787 s each on 32 vCPUs (AMD EPYC, Intel Xeon).", "PBEsol relaxation of the crystal, in VASP (3 atoms): 74 s on 16 vCPUs (AMD EPYC).", "PBEsol single point of the closed cell, in VASP (24 atoms): 459 s on 32 vCPUs (AMD EPYC).", "PBEsol single point of a slab, in VASP, 2 runs (24 atoms): 245 to 293 s each on 32 vCPUs (AMD EPYC, Intel Xeon).", "PBEsol single point of a partly opened cut, in VASP (24 atoms): 322 s on 32 vCPUs (AMD EPYC).", "RPBE relaxation of the crystal, in VASP (3 atoms): 117 s on 16 vCPUs (AMD EPYC).", "RPBE single point of the closed cell, in VASP (24 atoms): 425 s on 32 vCPUs (AMD EPYC).", "RPBE single point of a slab, in VASP, 2 runs (24 atoms): 255 to 417 s each on 32 vCPUs (AMD EPYC, Intel Xeon).", "RPBE single point of a partly opened cut, in VASP (24 atoms): 256 s on 32 vCPUs (Intel Xeon).", "r²SCAN+rVV10 single point of the closed cell, in VASP (24 atoms): 444 s on 32 vCPUs (AMD EPYC).", "r²SCAN+rVV10 single point of a slab, in VASP, 2 runs (24 atoms): 475 to 1,018 s each on 32 vCPUs (AMD EPYC, Intel Xeon).", "r²SCAN+rVV10 single point of a partly opened cut, in VASP (24 atoms): 574 s on 32 vCPUs (Intel Xeon).", "a search of faces in a wider cell on the learned potential PET-MAD, 6 runs (48 atoms): 515 to 1,202 s each on 16 vCPUs (AMD EPYC).", "r²SCAN phonons and stiffness of the unstrained crystal, in VASP (24 atoms): 1,636 s on 32 vCPUs (AMD EPYC)."]}